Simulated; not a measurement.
{"material": "amorphous SnO₂", "defect": "interstitial F", "method": "These results are calculated by density functional theory, in the hybrid HSE06 unless a key names another functional. The film is modelled by 6 periodic cells, with no surface, which were chosen from 8 for a low energy and a wide gap. First the learned potential PET-MAD-S 1.6 quenched them from the melt at about 60 K/ps, with springs to keep hot anions from pairing. r²SCAN then aged each by keeping whichever of over 100 local disturbances lowered it, and r²SCAN+rVV10 relaxed it to zero stress. Plain r²SCAN then relaxed its atoms once more. Each site is a random hollow of a cell. The film only relaxes about the defect, and isn't melted or annealed with it, so an impurity that was there during growth may be bonded otherwise. The search can move the defect by a bond or more, and to another place at each charge. Our plane-wave PAW DFT code relaxed each charge at fixed volume and spin, first in r²SCAN (500 eV) from distorted starts and from the neighbouring charges' structures, and then in HSE06 (450 eV) from the best of those, at the k-point (¼, ¼, ¼), with Γ too for the band edges. Spin–orbit coupling and zero-point motion are left out. Charged cells have Kumagai and Oba's correction, and vertical levels that of Gake et al., both in our own code, with the film's dielectric constants from perturbation theory in r²SCAN, at Γ in one to three of its cells.", "known_error": "In our tests, mostly on vacancies, H and main-group guests in oxides and nitrides, a site's thermodynamic level in HSE06 moved by 0.05 eV in VASP at the same structures (root mean square), by 0.2 in a cell four times as large, and by 0.2 with 60% more starts, which moved a mean of six sites by 0.1. Most hardly moved, and a few by 1 eV or more. Those starts moved HSE06's vertical levels by 0.4 eV, and formation energies in both HSE06 and r²SCAN by 0.2, apart from two sites in Si₃N₄. Where we compared them, HSE06's gaps of such cells lay from about 1.5 eV under measured ones (SiO₂ and AlN) to about 1 over (Nb₂O₅), so whether a level near an edge is in a real film's gap isn't settled.", "check_against_measurements": "In HSE06, eleven vertical levels in amorphous oxides were 0.9 eV from measured absorption, photoemission and detrapping energies (root mean square), which misses our bar of 0.6, though an absorption also has the attraction that these leave out. The error in a change was 1.2 eV, against 2.1 for predicting none. HSE06's thermodynamic levels in two silicate glasses failed against redox potentials in melts: under 80% of pairs were in order, and changes were worse than predicting none. A melt compensates each charge and these cells don't, and the errors follow the defect's charge, by about 1 eV for each unit.", "definitions": "A level is the Fermi level at which two relaxed charges are equal in energy, whatever barrier lies between them. A vertical level keeps the atoms of its first charge, and has no attraction between electron and hole. Each method's edges are its own highest filled and lowest empty levels of the same cell with nothing added. They can be tail states, and they and the film's own traps can lie on the miscoordinated atoms that a fast quench leaves. U is the level at which a charge gains an electron less that at which it loses one. It is given only at sites where every carrier is on or beside the defect, so its mean needn't be the difference of the mean levels. A carrier counts as spread if under about half of it lies in a sphere of 15 atoms' volume. So small a cell can't hold a shallow, hydrogen-like state. A state with no unpaired electron is spin-restricted. Each method has its own state of each charge, which is the lowest that it found, except that one with a spread carrier has to be 0.7 eV lower to count, and one with a carrier trapped elsewhere 0.5 eV. Charges that weren't tried can be lower, as the film itself can trap further carriers. A bond is any contact within 0.45 Å of the covalent radii's sum that no third atom bridges at over 80°. Formation energies have the Fermi level at the method's own valence edge, and exchange atoms with F₂ molecules. They leave out what the glass itself gained, where undoing the defect shows a gain. An atom's spin or share is that in its Voronoi cell.", "charges_tried": ["0", "−1"], "site": "5 of 6", "place_angstrom": [6.18, 5.43, 1.72], "the_host_cells_atoms_by_number_of_bonds_in_r2scan": {"O": {"2": 4, "3": 64, "4": 2}, "Sn": {"5": 5, "6": 27, "7": 3}}, "structure_before_relaxing_made_from_the_r2scan_host": {"lattice_angstrom": [[10.999, 0.039, -0.393], [0.041, 11.011, -0.173], [-0.396, -0.174, 11.246]], "positions_angstrom": {"O1": [5.16, 1.58, 5.37], "O2": [10.56, 9.31, 7.0], "O3": [10.29, 1.19, 9.83], "O4": [6.79, 6.01, 6.12], "O5": [5.64, 6.59, 3.9], "O6": [10.06, 11.08, 2.39], "O7": [3.19, 2.37, 7.11], "O8": [4.18, -0.29, 0.01], "O9": [5.4, 4.5, 10.66], "O10": [1.7, 9.64, 9.45], "O11": [12.05, 3.11, 1.48], "O12": [3.47, 4.23, 0.75], "O13": [0.71, -0.47, 5.61], "O14": [5.01, 7.01, 1.04], "O15": [10.18, 3.04, 3.73], "O16": [3.31, -0.36, 6.26], "O17": [2.47, 1.65, 10.65], "O18": [0.28, 3.88, 10.77], "O19": [10.92, 8.22, 2.92], "O20": [6.05, 0.03, 3.62], "O21": [4.63, 1.61, 9.23], "O22": [2.58, 7.55, 3.49], "O23": [3.5, 5.84, 5.89], "O24": [7.61, 5.75, 9.21], "O25": [5.0, 4.12, 6.96], "O26": [7.13, 2.93, 7.79], "O27": [7.72, 1.89, 2.9], "O28": [1.8, 4.01, 5.3], "O29": [8.83, 4.14, 5.63], "O30": [1.65, 6.18, 11.36], "O31": [4.66, 9.42, 1.79], "O32": [8.1, 6.83, 0.45], "O33": [9.49, 3.71, 8.27], "O34": [7.95, 8.96, 8.23], "O35": [3.22, 4.44, 9.3], "O36": [4.24, 3.69, 3.84], "O37": [2.08, 5.08, 2.97], "O38": [7.77, 4.01, 1.56], "O39": [9.13, 8.02, 5.48], "O40": [1.6, 7.79, 5.93], "O41": [6.19, 11.22, 7.11], "O42": [0.93, 4.31, 7.7], "O43": [1.56, 1.57, 4.4], "O44": [6.83, 9.16, 5.61], "O45": [9.15, 0.39, 7.73], "O46": [7.7, 10.98, 0.9], "O47": [7.83, 8.57, 2.98], "O48": [0.97, 6.83, 8.59], "O49": [8.4, 6.04, 3.49], "O50": [4.33, 9.01, 4.5], "O51": [-0.01, 5.86, 5.43], "O52": [10.19, 6.53, 10.22], "O53": [1.21, 0.37, 1.1], "O54": [1.89, 8.91, 0.87], "O55": [4.59, 9.71, 8.84], "O56": [9.59, 6.15, 7.47], "O57": [-0.06, 1.91, 6.45], "O58": [7.27, 0.79, 9.9], "O59": [8.19, 2.99, 10.65], "O60": [1.47, 0.69, 8.34], "O61": [5.68, 2.21, 1.03], "O62": [6.97, 8.93, -0.85], "O63": [1.99, 10.18, 3.09], "O64": [9.65, 8.79, 0.7], "O65": [3.67, 1.5, 2.64], "O66": [10.3, 5.55, 1.67], "O67": [3.43, 7.5, 10.03], "O68": [6.59, 3.73, 4.27], "O69": [8.82, 11.02, 4.71], "O70": [10.29, 9.07, 9.7], "Sn71": [8.4, 3.98, 3.48], "Sn72": [6.51, 10.19, 8.89], "Sn73": [2.29, 9.3, 4.84], "Sn74": [1.85, 6.11, 4.68], "Sn75": [5.34, 10.54, 5.31], "Sn76": [7.97, 4.87, 7.37], "Sn77": [5.09, 8.84, -0.18], "Sn78": [0.31, 9.62, 1.94], "Sn79": [-0.17, 5.15, 9.22], "Sn80": [7.42, 7.38, 4.67], "Sn81": [8.59, 1.99, 8.88], "Sn82": [2.4, 3.07, 3.42], "Sn83": [10.82, 3.91, 5.6], "Sn84": [-0.12, -0.47, 9.06], "Sn85": [3.07, -0.22, 1.71], "Sn86": [10.83, 7.4, 6.47], "Sn87": [3.59, 5.68, 10.91], "Sn88": [5.25, 4.98, 5.13], "Sn89": [5.58, 2.09, 3.35], "Sn90": [7.99, 10.62, 2.82], "Sn91": [7.33, 4.84, 11.03], "Sn92": [1.1, 7.9, 10.33], "Sn93": [2.93, 4.38, 7.31], "Sn94": [3.11, 0.05, 9.41], "Sn95": [8.58, 7.84, 10.12], "Sn96": [8.66, 9.8, 6.38], "Sn97": [4.52, 3.03, -0.44], "Sn98": [9.34, 7.26, 2.1], "Sn99": [-0.47, 0.97, 4.65], "Sn100": [4.43, 7.76, 2.85], "Sn101": [1.85, 1.08, 6.4], "Sn102": [1.06, 2.13, 0.14], "Sn103": [5.31, 2.14, 7.32], "Sn104": [7.63, 1.91, 0.76], "Sn105": [12.01, 5.13, 0.87], "F106": [6.18, 5.43, 1.72]}}, "gap_in_hse06_ev": 2.3, "gap_in_r2scan_ev": 1.23, "levels": [{"charges": "0/−1", "above_valence_edge_in_hse06_ev": 1.56, "below_conduction_edge_in_hse06_ev": 0.74, "above_valence_edge_in_r2scan_ev": 0.78, "notes_on_hse06": ["Here a carrier lies mainly on the film's atoms beyond the defect's first neighbours at charge 0, in a trap that the film has anyway or that the defect made."]}], "states_in_hse06": [{"charge": "0", "unpaired_electrons": 1, "carriers": "some trapped elsewhere in the film", "lowest_of_the_charges_tried_at_fermi_levels": "below 1.56 eV", "formation_energy_in_hse06_ev": -1.57, "formation_energy_in_r2scan_ev": -1.84, "bonds_of_the_added_F": "Sn at 2.12, Sn at 2.13 Å", "atoms_with_most_spin": [{"atom": "O38", "spin": 0.9, "from_the_added_atom_angstrom": 3.2, "bonds": "Sn at 2.10, Sn at 2.23 Å"}], "other_minima": [{"uncorrected_energy_over_this_in_hse06_ev": 0.72, "unpaired_electrons": 1, "carriers": "on or beside the defect"}], "unpaired_electrons_tried_in_either_method": [1], "starts": {"HSE06": 3, "r²SCAN": 20}, "largest_force_ev_per_angstrom": 0.008, "relaxed_positions_of_atoms_that_moved_over_0.15_angstrom": {"O3": [10.35, 1.26, 9.62], "O11": [12.24, 3.12, 1.52], "O17": [2.34, 1.7, 10.75], "O24": [7.47, 5.77, 9.07], "O27": [7.71, 2.09, 2.77], "O30": [1.58, 6.18, 11.22], "O38": [9.77, 2.06, 0.79], "O46": [7.53, 10.86, 1.01], "O52": [10.12, 6.64, 10.11], "O59": [7.87, 3.05, 10.58], "O66": [10.45, 5.56, 1.61], "Sn91": [7.21, 4.91, 10.83], "Sn102": [0.8, 2.09, 0.27], "Sn104": [7.69, 1.72, 0.67], "Sn105": [12.19, 5.09, 0.87], "F106": [7.74, 4.39, 1.59]}}, {"charge": "−1", "unpaired_electrons": 0, "lowest_of_the_charges_tried_at_fermi_levels": "above 1.56 eV", "formation_energy_in_hse06_ev": -0.01, "formation_energy_in_r2scan_ev": -1.06, "correction_included_in_hse06_ev": 0.04, "bonds_of_the_added_F": "Sn at 2.13, Sn at 2.15 Å", "unpaired_electrons_tried_in_either_method": [0], "starts": {"HSE06": 1, "r²SCAN": 11}, "largest_force_ev_per_angstrom": 0.034, "relaxed_positions_of_atoms_that_moved_over_0.15_angstrom": {"O3": [10.35, 1.29, 9.57], "O6": [10.06, 10.92, 2.5], "O9": [5.24, 4.56, 10.74], "O11": [12.29, 3.1, 1.53], "O12": [3.39, 4.38, 0.75], "O17": [2.34, 1.69, 10.83], "O24": [7.41, 5.78, 9.03], "O27": [7.75, 2.06, 2.83], "O30": [1.55, 6.16, 11.17], "O38": [9.76, 2.03, 0.85], "O46": [7.53, 10.89, 1.02], "O52": [10.1, 6.65, 10.09], "O55": [4.52, 9.84, 8.94], "O58": [7.37, 0.66, 9.91], "O59": [7.66, 3.05, 10.45], "O61": [5.81, 2.32, 1.08], "O66": [10.49, 5.54, 1.59], "O70": [10.21, 9.2, 9.71], "Sn91": [7.16, 4.91, 10.8], "Sn94": [3.03, 0.18, 9.55], "Sn97": [4.43, 3.01, -0.27], "Sn98": [9.41, 7.14, 2.02], "Sn102": [0.54, 2.05, 0.41], "Sn104": [7.83, 1.75, 0.69], "Sn105": [12.22, 5.05, 0.85], "F106": [7.8, 4.34, 1.55]}}]}